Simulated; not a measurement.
{"formula": "Mg3Ni2Sn", "space_group": "Fd-3m", "property": "optical response and colour of a metal", "method": {"name": "r²SCAN", "program": "dft", "known_error": "In our tests on 21 metals, its reflectance near 633 nm missed the measured one by 4 percentage points in the median, but by 19 to 28 in copper, TiN and AuAl₂, and in an earlier test by 38 in VN."}, "notes": ["The spectrum is that of independent particles, without local fields or spin–orbit coupling. The free electrons' damping isn't calculated, but taken as 0.1 eV. The transitions between bands are smeared by 0.1 eV, and their lifetimes, which would smooth peaks and dips, are left out.", "A reflectance is a flat surface's at normal incidence, and the colour is that of its mirror reflection in daylight. They and ε are means over polarisations. The film is free-standing and has that mean ε, and the sunlight is AM1.5G. The sphere is far smaller than the wavelength, and a value for a range is a mean over photon energy. The dip is the lowest clear local minimum from 390 to 750 nm, and its place is only rough.", "The lowest plasmon is taken as the first energy at which ε₁ rises through zero with an ε₂ under 2, or under 5 if that zero is sharp. The strongest peak of energy loss can lie far higher. Over 8 eV ε₁ often grazes zero, so the plasmon can be many eV wide, and another zero could have counted. Its energy hasn't been tested against measurement."], "values": {"unscreened_plasma_energy_of_free_electrons_eV": 4.12, "lowest_plasmon_eV": 14.52, "interband_onset_eV": null, "reflectance_percent": {"450 nm": 62, "550 nm": 63, "633 nm": 66, "650 nm": 68}, "permittivity_at_633_nm": {"ε1": -11, "ε2": 21}, "dip_in_reflectance": {"wavelength_nm": 510, "reflectance_percent": 58}, "interband_ε2": {"0.5 eV": 23, "0.75 eV": 40, "1 eV": 38, "1.25 eV": 42, "1.5 eV": 40, "2 eV": 21, "3 eV": 12, "5 eV": 4.9}, "plasmonic_quality_−ε1/ε2_at_633_nm": 0.52, "colour_CIELAB": {"L*": 83, "a*": 4, "b*": 1, "C*": 4}, "sunlight_absorbed_by_an_opaque_piece_percent": 35, "daylight_through_a_10_nm_film_percent": 22, "absorption_of_a_small_sphere_in_water_um2_per_um3": {"400 to 700 nm": 15, "700 to 1350 nm": 3.6}, "mean_interband_ε2_from_800_to_2500_nm": 38}, "structure": {"origin_choice": 2, "cell": {"a": 11.759}, "sites": [["Mg", "48f", 0.4335, 0.125, 0.125], ["Ni", "32e", 0.2112, 0.2112, 0.2112], ["Sn", "16c", 0, 0, 0]], "relaxed_in": "r²SCAN", "starting_structure": "a guess, made by putting other elements into another crystal's structure, and relaxing or resizing it with learned potentials"}, "ground_state": {"method": "r²SCAN", "program": "dft", "energy_above_hull_meV_per_atom": 0, "magnetic_order": "none"}, "notes_on_the_results": {"notes": ["The mean ε₁ first rises through zero at 0.72 eV, but with an ε₂ of 43 that is too damped to count as a plasmon. The lowest zero that is sharp, or has little loss, is the plasmon at 14.52 eV.", "Up to 8 eV, the mean ε₂ of the transitions between bands has a local peak of 42 at 1.2 eV. It is already over 1 at 0.3 eV, the lowest energy that is looked at, so no onset is given. A clear window, in which it stays under 1 just above the plasmon, is looked for only where the plasmon lies under 5 eV.", "The absorption of a small sphere of it in water has no strong, clear peak between 0.5 and 5 eV, but rises to 109 μm² per μm³ by 5 eV. The sphere's plasmon needs ε₁ near −3.5 and a small ε₂."]}, "run_times": {"this_property": ["r²SCAN single point with independent-particle optics (24 atoms, 6×6×6 k-mesh, 322 bands, k·p interpolation between the k-points): 6.4 min on 4 vCPUs (Intel Xeon)."]}}